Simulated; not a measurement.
{"formula": "CaB6", "space_group": "Pm-3m", "property": "the elastic constants, and the bulk, shear and Young's moduli", "method": {"name": "small strains, starting from the crystal as relaxed in RPBE", "program": "our DFT code", "run_in": "RPBE", "as_run": ["Our DFT code strained the relaxed crystal, in RPBE."], "in_general": "The cell is strained slightly along each independent direction, its atoms are relaxed, and the elastic constants are read from the stresses, in the ground state's own method and magnetic order. The moduli are Hill's means for a dense polycrystal at 0 K. They say how a perfect crystal gives at first, and nothing of when it yields or breaks. Our DFT code, VASP or ABINIT gives the forces and stresses, and our own scripts fit the constants to them. Outside our DFT code they also relax the atoms, and they correct VASP's stress for its cutoff."}, "notes": ["Our DFT code strained the relaxed crystal, in RPBE."], "caution": "Some of these results are doubtful; see the notes after them.", "values": {"bulk_modulus_in_GPa": 143, "shear_modulus_in_GPa": 83, "Young's_modulus_in_GPa": 208}, "structure": {"cell": {"a": 4.179}, "sites": [["Ca", "1a", 0, 0, 0], ["B", "6f", 0.202, 0.5, 0.5]], "relaxed_in": "RPBE", "starting_structure": "a measured one from the Crystallography Open Database"}, "notes_on_the_results": {"notes": ["Elastic constants in GPa (atoms relaxed under strains of about 1%): C₁₁ = 416, C₁₂ = 6.4, C₄₄ = 40.4.", "A polycrystal, by Hill's mean: bulk modulus 143 GPa, shear modulus 82.8 GPa, Young's modulus 208 GPa, Poisson's ratio 0.26. The crystal is so anisotropic that the mean is only a rough guide, since Reuss's and Voigt's bounds put the shear modulus between 59.5 and 106 GPa."]}, "run_times": {"this_calculation": ["Our DFT code, RPBE relaxation in a fixed cell for the elastic constants, 2 runs (7 atoms, 16×16×16 k-mesh): 8 s (4 steps) and 34 s (5 steps) on 16 vCPUs (AMD EPYC)."]}}